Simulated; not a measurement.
{"formula": "CaHf(AsO4)2", "space_group": "I-4m2", "property": "band gap", "method": {"name": "HSE06, without phonons or spin–orbit coupling, but for the values that name the coupling", "program": "dft", "known_error": "In our tests on crystals other than halides to which it gave 4 to 6 eV, HSE06 missed 14 measured band gaps by 0.4 eV on average, nearly always too narrow, and 28 edges of absorption by as much, either way."}, "notes": ["The change that spin–orbit coupling makes to the gap is from HSE06 made self-consistent with it.", "Coordinates of k are in the reciprocal axes of the conventional cell."], "structure": {"cell": {"a": 6.919, "c": 6.136}, "sites": [["Ca", "2a", 0, 0, 0], ["Hf", "2c", 0, 0.5, 0.25], ["As", "2b", 0, 0, 0.5], ["As", "2d", 0, 0.5, 0.75], ["O", "8i", 0.1926, 0, 0.6694], ["O", "8i", 0.3236, 0, 0.0608]], "relaxed_in": "r²SCAN", "starting_structure": "a calculated one from the Alexandria database"}, "values": {"band_gap_eV": 5.7, "gap_type": "direct", "valence_top_at": "Γ", "conduction_bottom_at": "Γ", "least_direct_gap_eV": 5.7, "band_gap_with_spin_orbit_eV": 5.7, "least_direct_gap_with_spin_orbit_eV": 5.7}, "ground_state": {"method": "r²SCAN", "program": "dft", "energy_above_hull_meV_per_atom": 19, "band_gap_eV": 4.44, "band_gap_with_spin_orbit_eV": 4.44, "magnetic_order": "none"}, "notes_on_the_results": {"notes": ["The valence bands are as high at a point near k = (0, 0, 0.23), to within 0.01 eV."]}, "run_times": {"this_property": ["HSE06 single point with band energies, 2 runs (12 atoms): 8 s (3×3×3 k-mesh, bands at 1 k-point) and 12 s (32 k-points, bands at 2 k-points) on 16 vCPUs (AMD EPYC).", "HSE06+SOC single point with band energies (12 atoms, 3×3×3 k-mesh, bands at 1 k-point): 42 s on 16 vCPUs (AMD EPYC).", "Together these used 17 vCPU-minutes."]}}